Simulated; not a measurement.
{"formula": "PbPmInBr6", "space_group": "P-31c", "property": "refractive index and optical absorption", "method": {"name": "r²SCAN+rVV10 by independent particles, moved to HSE06's gap, without excitons, local fields, phonons or spin–orbit coupling", "program": "our DFT code", "known_error": "We have no test with 4f electrons held in the core, and in our tests on 54 other crystals with direct gaps over 1.2 eV, it missed the refractive index measured below the gap by 3% on average."}, "notes": ["The 4f electrons of Pm are held in the core, so every transition from or to them is missing, and the real crystal can absorb light below these onsets.", "The onsets share the error of HSE06's gap. In our tests on ten halides of Tl or Pb, HSE06 without spin–orbit coupling missed the measured gap by 0.3 eV on average, either way.", "In our tests on five halides of Tl or Pb, HSE06's gap with the coupling was 0.4 to 1.0 eV narrower than the measured one.", "The remaining notes are on the crystal's structure and ground state.", "Pm is calculated as trivalent, with its 4f electrons held in the core, so their moment and levels are left out. Its PAW file is pslibrary's, regenerated with an added f projector that was set by agreement with VASP.", "The gap in r²SCAN+rVV10 is usually too narrow, but the 4f levels that are left out, above all Pr's and Tb's, can really lie inside a wide gap, and make the real one narrower still.", "With spin–orbit coupling a gap in r²SCAN+rVV10 is usually too narrow, so it needn't be nearer the real one than the gap without.", "The ground state's values with spin–orbit coupling are our DFT code's without it, plus the changes that VASP finds in r²SCAN, since our DFT code can't add it with our PAW files that hold 4f electrons in the core."], "caution": "Some of these results are doubtful; see the notes after them.", "structure": {"cell": {"a": 7.615, "c": 13.401}, "sites": [["Pb", "2c", "1/3", "2/3", 0.25], ["Pm", "2d", "2/3", "1/3", 0.25], ["In", "2b", 0, 0, 0], ["Br", "12i", 0.0143, 0.3704, 0.626]], "relaxed_in": "r²SCAN+rVV10", "starting_structure": "a calculated one from the Alexandria database"}, "values": {"refractive_index_at_long_wavelengths": 2.05, "electronic_permittivity": 4.21, "refractive_index_at_589_nm": 2.15, "refractive_index_at_589_nm_by_polarisation": {"across c": 2.17, "along c": 2.12}, "birefringence_at_long_wavelengths": 0.043, "birefringence_at_589_nm": 0.048, "abbe_number": 14, "onset_of_direct_absorption_at_1_per_μm_eV": 3.82, "onset_above_band_gap_eV": 0.1, "onset_of_direct_absorption_at_10_per_μm_eV": 3.92, "direct_absorption_at_589_nm_per_μm": 0, "efficiency_of_an_ideal_solar_cell_0.5_μm_thick_by_direct_absorption_percent": 0.2}, "ground_state": {"method": "r²SCAN+rVV10", "program": "our DFT code", "energy_above_hull_meV_per_atom": 59, "magnetic_order_without_4f_moments": "none"}, "notes_on_the_results": {"notes": ["Every transition is moved up by 0.45 eV, which makes the least direct gap 3.78 eV, as in HSE06. The band gap in HSE06 is 3.71 eV, and without phonons nothing is absorbed between the two.", "The transition across r²SCAN+rVV10's least direct gap, at Γ, is allowed: its Kane energy 2|p|²/m is 1.34 eV, as a mean over polarisations (0.00 across c and 4.0 along c). Another strong transition lies only 0.12 eV higher, and isn't counted.", "The polarisations' onsets lie close together: their spread, from where one reaches 1 per μm to where all do, is 0.06 eV.", "Up to 11 eV, the mean ε₂, smoothed by 0.1 eV, has peaks of 5.1 at 4.2 eV, 5.4 at 5.1 eV and 7.6 at 5.8 eV.", "Spin–orbit coupling, which is left out, narrows the least direct gap by an estimated 0.60 eV, and may move the onsets by as much. A solar cell's efficiency could be far from this one.", "The remaining notes are on the crystal's structure and ground state.", "The ground state's band edges weren't searched for again with spin–orbit coupling, so its gap with that may be too wide."]}, "run_times": {"this_property": ["Our DFT code, HSE06 single point with band energies (18 atoms, 12 k-points, bands at 3 k-points): 3.4 min on 16 vCPUs (Intel Xeon).", "Our DFT code, r²SCAN+rVV10 single point with independent-particle optics (18 atoms, 48 k-points, 203 bands, k·p interpolation between the k-points): 2.4 min on 4 vCPUs (Intel Xeon).", "Our DFT code, r²SCAN+rVV10 single point with independent-particle optics (18 atoms, 48 k-points, 1 k-point for the optics, 55 empty bands): 58 s on 4 vCPUs (Intel Xeon).", "Together these used 67 vCPU-minutes."]}}